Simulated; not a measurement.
{"property": "hyperfine couplings of a paramagnetic defect, as ESR and ENDOR would see them", "host": "diamond", "formula": "C", "defect": "Hg on a site of C", "symbol": "Hg_C", "charge": 1, "spin_S": "3/2", "method": "Every coupling is calculated by DFT, and not measured, in the plane-wave PAW program VASP 6.6.1 (a patched build), with the tensors as in Szász, Hornos, Marsman and Gali (Phys. Rev. B 88, 075202). Each is under its method's name: the screened hybrid HSE06; DD-PBE0, an unscreened hybrid with a share of 1/ε∞ = 0.173 of exact exchange (with ε∞ from r²SCAN in our DFT code); the meta-GGA r²SCAN; or the GGA PBEsol. With less exact exchange a trapped carrier tends to spread further. The cell has 216 sites, on r²SCAN's lattice from our DFT code, with the Γ point alone, a cutoff of 400 eV and the PAW files C and Hg. The starting structure and the spin came from an earlier search over sites, shapes and spins, in r²SCAN and HSE06 in our DFT code. HSE06 relaxed it at that spin, aiming at forces under 0.05 eV/Å. Each method was then made self-consistent at that one structure and spin, from HSE06's orbitals. The contact term includes VASP's perturbative term for the core's polarisation at C, which VASP finds with a GGA's potential in every method. It leaves out the frozen core's polarisation at Hg. No zero-field splitting is given, since this method can't give one for spins on heavier atoms or on separate anions. The calculation is scalar-relativistic, with no spin–orbit coupling, and so has no g shift and no orbital term. It has no vibrations either. Nuclear spins, moments and abundances are from EasySpin's table, after Stone (IAEA INDC(NDS)-0658 and 0650).", "lab_check": "For nuclei other than transition-metal guests' own, the method passed its check against 73 measured couplings of 45 centres: HSE06's median error in a coupling's size was 7%, with 65 within 30%. DD-PBE0's was 7%, r²SCAN's 10% and PBEsol's 19%. HSE06's median error in 16 measured quadrupole couplings' sizes was 8%, and 58 of 71 centres had the point group of their source's model. Signs weren't checked, and many of the measured values were read from abstracts or from others' tables. Another 8 measured centres have no finished calculation.", "known_error": "In tests in HSE06 on a few centres, the largest coupling of the atom with the most spin changed by up to 7% in a cell twice as large (5 centres, in SiC, AlN, Si₃N₄ and HfO₂), by up to 3% with a higher cutoff and finer grids (9 centres), and by under 1% when relaxed further (10). In the first two of those tests, weaker couplings changed by up to 11% and 6%. All of those were at the Γ point. For five more centres in smaller cells of InGaZnO₄, In₂O₃ and ZnO, three of them at a mean-value point, the higher cutoff and finer grids changed none by over 4%. In narrower gaps the spin reaches further, and the errors are larger: for Se⁺ in Si, in PBEsol, 512 sites on a mesh changed the nearest Si's coupling by about 20%, and a weaker one by over a factor of two. Each PAW file was tested on a few small radicals or free ions, against all-electron X2C in PySCF in the same functional, with the coupling's operator by our own code. Each isotope below has VASP's error in a for the worst test with s-like spin, and for the worst with pure p or d spin, whose a comes from polarisation alone, where there was such a test. Those errors are percentages of the all-electron HSE06 value, and a positive one lies on the side away from zero. With p or d spin, much of r²SCAN's and PBEsol's difference from HSE06 in a is this error in the core's treatment, so b and the atoms' spins compare the functionals more fairly. The field gradients weren't tested in that way. Quadrupole couplings of B, Zn, Ga, Ge and In may be somewhat off. Searching 47 defects again, with three times the random moves, found a state that was over 0.1 eV lower at 5 of their 154 stable charges (3%), all in oxides.", "definitions": "Couplings are for H = S·A·I, with the state's whole spin S, and include the sign of the isotope's magnetic moment. The isotropic part a is the contact term. The axial part b is half of the dipolar principal value of largest size, so an axial tensor has a + 2b along its axis and a − b across it. At g = 2, 28.0 MHz splits a line by 1 mT. Vzz is the electric field gradient's principal value of largest size, and η is |Vxx − Vyy|/|Vzz|. In the methods other than HSE06, b and Vzz are from the principal values whose axes lie nearest to HSE06's. An atom's spin is the net spin, in electrons, of all the space that is nearer to it than to any other atom, so a vacancy's is shared among its neighbours. The parts by angular momentum are those within its PAW sphere, which misses much of a diffuse orbital and can take in some of a neighbour's. Places are in Å from the defect's middle. They and the axes are in the Cartesian frame of the primitive cell below. A small v is a vacancy.", "notes": ["Another state, with Sz = 1/2, was relaxed too, and in HSE06 lies 0.24 eV above this one. That one has opposed spins, and so is a mixture of spin states, whose own energies usually lie further apart.", "The a of Hg is rough here, as it leaves out the core's polarisation. VASP's term for that is 14% of it in PBEsol."], "structure_in_HSE06": {"in_words": "One Hg lies on a 4-fold site of C, with 4 C at 1.94 Å.", "atoms_as_element_x_y_z_spin": ["Hg 0.00 0.00 0.00 0.38", "C 1.12 1.12 1.12 0.42", "C -1.12 1.12 -1.12 0.42", "C -1.12 -1.12 1.12 0.42", "C 1.12 -1.12 -1.12 0.42"]}, "spin_on_all_atoms_by_element": {"HSE06": {"C": 2.62, "Hg": 0.38}, "DD-PBE0": {"C": 2.62, "Hg": 0.38}, "r²SCAN": {"C": 2.64, "Hg": 0.36}, "PBEsol": {"C": 2.61, "Hg": 0.39}}, "isotopes": {"¹⁹⁹Hg": {"I": "1/2", "γ/2π_MHz/T": 7.712, "natural_abundance_percent": 16.87, "tests_on_radicals": {"with s-like spin": {"all_electron_a_in_HSE06_MHz": 6331, "VASP's_error_percent": {"HSE06": 7, "r²SCAN": 8, "PBEsol": 13}}, "VASP's_error_in_b_in_HSE06_percent": 9}}, "¹³C": {"I": "1/2", "γ/2π_MHz/T": 10.708, "natural_abundance_percent": 1.07, "tests_on_radicals": {"with s-like spin": {"all_electron_a_in_HSE06_MHz": 288, "VASP's_error_percent": {"HSE06": 1, "r²SCAN": 9, "PBEsol": 5}}, "with pure p spin": {"all_electron_a_in_HSE06_MHz": 83.2, "VASP's_error_percent": {"HSE06": 5, "r²SCAN": 40, "PBEsol": 19}}, "VASP's_error_in_b_in_HSE06_percent": 3}}}, "about_the_shells": "No symmetry was imposed on the runs. The approximate point group has those of the crystal's operations that keep the nearby atoms within 0.07 Å (0.2 Å in a flexible network, if its bonds match), and the main spins and their couplings within 15%, in HSE06 or on a mesh if one was run. Spins and tensors are averaged over it, since the supercell and its k-point often have less symmetry than the defect. Where they split like nuclei by more than that, the group found is too low. A shell is the nuclei of one element that lie about as far from the defect's middle and whose principal values match within about 5% of the largest, by symmetry or by chance. Its values are their mean, and its place, neighbours and axis are those of one of them. Only the defect's own atoms, those with the most spin and the most strongly coupled are given, and none that lies nearly as close to the defect's image in the next cell. The values are for one frozen structure, whose spin can be gathered on fewer atoms than ESR finds. A real centre that hops or tunnels between like distortions shows their average, and one on another of the host's sites may differ.", "approximate_point_group": "Td", "shells": [{"nucleus": "¹⁹⁹Hg", "count": 1, "role": "the defect's own", "place_Å": "0.00 0.00 0.00", "from_the_nearest_atom_with_the_most_spin_Å": 1.94, "neighbours": "4 C at 1.94 Å", "spin_on_each_atom": {"HSE06": 0.38, "DD-PBE0": 0.384, "r²SCAN": 0.364, "PBEsol": 0.389}, "spin_in_its_sphere_in_HSE06": {"s": -0.036, "p": 0.425, "d": 0.184}, "isotropic_a_MHz": {"HSE06": -1251, "DD-PBE0": -1083, "r²SCAN": -1316, "PBEsol": -523}, "axial_b_MHz": {"HSE06": 0.0, "DD-PBE0": 0.0, "r²SCAN": 0.0, "PBEsol": 0.0}, "principal_values_in_HSE06_MHz": [-1251, -1251, -1251]}, {"nucleus": "¹³C", "count": 4, "role": "the one with the most spin in HSE06", "place_Å": "-1.12 -1.12 1.12", "neighbours": "3 C at 1.49 Å and 1 Hg at 1.94 Å", "spin_on_each_atom": {"HSE06": 0.418, "DD-PBE0": 0.407, "r²SCAN": 0.415, "PBEsol": 0.365}, "spin_in_its_sphere_in_HSE06": {"s": 0.017, "p": 0.279}, "isotropic_a_MHz": {"HSE06": 17.8, "DD-PBE0": 15.5, "r²SCAN": 27.9, "PBEsol": 9.84}, "core's_part_of_a_in_HSE06_MHz": -21.0, "axial_b_MHz": {"HSE06": 16.7, "DD-PBE0": 16.3, "r²SCAN": 17.2, "PBEsol": 14.4}, "principal_values_in_HSE06_MHz": [51.3, 1.14, 1.14], "axis_of_b_in_HSE06": "0.58 0.58 -0.58"}, {"nucleus": "¹³C", "count": 12, "place_Å": "-2.72 -2.72 0.90", "from_the_nearest_atom_with_the_most_spin_Å": 2.27, "neighbours": "4 C at 1.52 to 1.55 Å", "spin_on_each_atom": {"HSE06": 0.037, "DD-PBE0": 0.037, "r²SCAN": 0.038, "PBEsol": 0.038}, "spin_in_its_sphere_in_HSE06": {"s": 0.005, "p": 0.024}, "isotropic_a_MHz": {"HSE06": 10.5, "DD-PBE0": 10.3, "r²SCAN": 11.6, "PBEsol": 9.45}, "core's_part_of_a_in_HSE06_MHz": -1.51, "axial_b_MHz": {"HSE06": 1.71, "DD-PBE0": 1.71, "r²SCAN": 1.77, "PBEsol": 1.69}, "principal_values_in_HSE06_MHz": [14.0, 8.86, 8.8], "axis_of_b_in_HSE06": "0.64 0.64 -0.43"}, {"nucleus": "¹³C", "count": 12, "place_Å": "-1.83 0.02 -1.83", "from_the_nearest_atom_with_the_most_spin_Å": 1.49, "neighbours": "4 C at 1.49 to 1.56 Å", "spin_on_each_atom": {"HSE06": 0.009, "DD-PBE0": 0.012, "r²SCAN": 0.007, "PBEsol": 0.019}, "spin_in_its_sphere_in_HSE06": {"s": -0.002, "p": -0.003}, "isotropic_a_MHz": {"HSE06": -5.3, "DD-PBE0": -4.79, "r²SCAN": -4.94, "PBEsol": -3.42}, "core's_part_of_a_in_HSE06_MHz": 0.06, "axial_b_MHz": {"HSE06": 0.72, "DD-PBE0": 0.74, "r²SCAN": 0.74, "PBEsol": 0.8}, "principal_values_in_HSE06_MHz": [-6.51, -5.53, -3.87], "axis_of_b_in_HSE06": "0.71 -0.08 0.71"}, {"nucleus": "¹³C", "count": 12, "place_Å": "-0.89 0.89 2.69", "from_the_nearest_atom_with_the_most_spin_Å": 2.56, "neighbours": "4 C at 1.54 to 1.56 Å", "spin_on_each_atom": {"HSE06": 0.015, "DD-PBE0": 0.015, "r²SCAN": 0.016, "PBEsol": 0.014}, "spin_in_its_sphere_in_HSE06": {"s": 0.002, "p": 0.01}, "isotropic_a_MHz": {"HSE06": 3.32, "DD-PBE0": 3.17, "r²SCAN": 3.86, "PBEsol": 2.66}, "core's_part_of_a_in_HSE06_MHz": -0.65, "axial_b_MHz": {"HSE06": -0.39, "DD-PBE0": -0.39, "r²SCAN": -0.38, "PBEsol": -0.35}, "principal_values_in_HSE06_MHz": [3.73, 3.68, 2.53], "axis_of_b_in_HSE06": "-0.69 0.69 -0.20"}, {"nucleus": "¹³C", "count": 12, "place_Å": "3.58 -3.58 0.00", "from_the_nearest_atom_with_the_most_spin_Å": 3.66, "neighbours": "4 C at 1.52 to 1.54 Å", "spin_on_each_atom": {"HSE06": 0.01, "DD-PBE0": 0.01, "r²SCAN": 0.011, "PBEsol": 0.011}, "spin_in_its_sphere_in_HSE06": {"s": 0.001, "p": 0.007}, "isotropic_a_MHz": {"HSE06": 2.25, "DD-PBE0": 2.21, "r²SCAN": 2.6, "PBEsol": 2.07}, "core's_part_of_a_in_HSE06_MHz": -0.44, "axial_b_MHz": {"HSE06": 0.56, "DD-PBE0": 0.57, "r²SCAN": 0.61, "PBEsol": 0.6}, "principal_values_in_HSE06_MHz": [3.37, 1.74, 1.63], "axis_of_b_in_HSE06": "0.67 -0.67 0.31"}], "agreement_between_methods": {"about": "Each is against HSE06. The overlap is 1 − Σ|s − s′|/Σ(|s| + |s′|) over all atoms, and is 1 where their spins are the same. The counts and the mean are over the shells above that have a principal value of 5 MHz or more in HSE06, and the mean is of the changes' sizes, in the principal value whose axis lies nearest to that of HSE06's largest.", "DD-PBE0": {"overlap_of_the_atoms'_spins": 0.98, "shells_with_the_same_sign_of_a": "4 of 4", "same_strongest_shell": true, "mean_change_in_the_largest_principal_value_percent": 7}, "r²SCAN": {"overlap_of_the_atoms'_spins": 0.98, "shells_with_the_same_sign_of_a": "4 of 4", "same_strongest_shell": true, "mean_change_in_the_largest_principal_value_percent": 10}, "PBEsol": {"overlap_of_the_atoms'_spins": 0.93, "shells_with_the_same_sign_of_a": "4 of 4", "same_strongest_shell": true, "mean_change_in_the_largest_principal_value_percent": 29}}, "host_crystal": {"space_group": "Fd-3m", "primitive_cell_Å": ["0.0000 1.7799 -1.7799", "-1.7799 -1.7799 0.0000", "0.0000 1.7799 1.7799"], "supercell_matrix": [[-3, 0, 3], [-3, 0, -3], [-3, -6, -3]], "nearest_image_Å": 10.7}, "run_times": ["a rough start in PBEsol or PBEsol+U, an HSE06 relaxation, and the couplings in HSE06 and then in the three other methods, in VASP (216 atoms): 2,368 s on 16 vCPUs (Intel Xeon).", "a rough start in PBEsol or PBEsol+U and an HSE06 relaxation of the other state, in VASP (216 atoms): 1,834 s on 16 vCPUs (AMD EPYC)."]}